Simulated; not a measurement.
{"series": "Responses to fields and strains: Wurtzites with 8 La on cation sites, in a cell of 48 formula units, as a film at -3% strain", "what_changes": "the host", "about": "These values are gathered from the members' own records, and the series may have further members that aren't given here. A pair of members is compared in the methods that have both. The methods disagree on it if two put it in opposite orders, each by more than any stated margin, and it's otherwise too close to tell if one is within that margin. Signs are counted likewise. A percentage is null where the mean size is within the margin. Agreement between methods doesn't show that they're right.", "quantities": [{"quantity": "the wurtzite phase's static permittivity along c", "methods_and_checks": [{"for": ["AlN", "Al0.75Sc0.25N", "Al0.67Sc0.33N"], "about": "DFT, for one domain at 0 K, from structures that the learned potential PET-MAD proposed. Each functional has its own relaxations. Against measurements, the static permittivity of stress-free cells in r²SCAN+rVV10 had errors of −35 to +15% (9 values) in AlN and its alloys."}, {"for": ["GaN"], "about": "DFT, for one domain at 0 K, from structures that the learned potential PET-MAD proposed. Each functional has its own relaxations. Against measurements, the static permittivity of stress-free cells in r²SCAN+rVV10 had errors of +0 to +1% (2 values) in GaN."}], "members": [{"member": "AlN", "r²SCAN+rVV10": 13.02, "r²SCAN": 13.09, "PBEsol": 13.91, "LDA": 13.67}, {"member": "GaN", "r²SCAN+rVV10": 14.08, "r²SCAN": 14.23, "PBEsol": 14.91, "LDA": 14.45}, {"member": "Al0.75Sc0.25N", "r²SCAN+rVV10": 15.19, "r²SCAN": 15.35, "PBEsol": 16.08, "LDA": 15.82}, {"member": "Al0.67Sc0.33N", "r²SCAN+rVV10": 16.1, "r²SCAN": 16.74, "PBEsol": 17.04, "LDA": 16.58}], "agreement": {"margin": 0.05, "all methods": {"on_each_member's_sign": {"agree": 4, "disagree": 0}, "on_each_pair's_order": {"agree": 6, "disagree": 0}}, "r²SCAN against r²SCAN+rVV10": {"on_each_member's_sign": {"agree": 4, "disagree": 0}, "on_each_pair's_order": {"agree": 6, "disagree": 0}, "mean_difference": 0.255, "mean_absolute_difference_as_percent_of_the_mean_size": 1.7, "mean_absolute_difference_in_changes_between_members_as_percent_of_their_mean_size": 16.6}, "PBEsol against r²SCAN+rVV10": {"on_each_member's_sign": {"agree": 4, "disagree": 0}, "on_each_pair's_order": {"agree": 6, "disagree": 0}, "mean_difference": 0.887, "mean_absolute_difference_as_percent_of_the_mean_size": 6.1, "mean_absolute_difference_in_changes_between_members_as_percent_of_their_mean_size": 3.2}, "LDA against r²SCAN+rVV10": {"on_each_member's_sign": {"agree": 4, "disagree": 0}, "on_each_pair's_order": {"agree": 6, "disagree": 0}, "mean_difference": 0.532, "mean_absolute_difference_as_percent_of_the_mean_size": 3.6, "mean_absolute_difference_in_changes_between_members_as_percent_of_their_mean_size": 9.6}}}, {"quantity": "the wurtzite phase's e33, in C/m²", "methods_and_checks": [{"for": ["AlN", "Al0.75Sc0.25N", "Al0.67Sc0.33N"], "about": "DFT, for one domain at 0 K, from structures that the learned potential PET-MAD proposed. Each functional has its own relaxations. Against measurements, the constants e of stress-free cells in r²SCAN+rVV10 had errors of −13 to +24% (14 values) in AlN and its alloys."}, {"for": ["GaN"], "about": "DFT, for one domain at 0 K, from structures that the learned potential PET-MAD proposed. Each functional has its own relaxations. This quantity wasn't checked against measurements in GaN."}], "members": [{"member": "AlN", "r²SCAN+rVV10": 0.76, "r²SCAN": 0.69, "PBEsol": 0.9, "LDA": 0.97}, {"member": "GaN", "r²SCAN+rVV10": 0.49, "r²SCAN": 0.41, "PBEsol": 0.5, "LDA": 0.59}, {"member": "Al0.75Sc0.25N", "r²SCAN+rVV10": 1.16, "r²SCAN": 1.14, "PBEsol": 1.25, "LDA": 1.29}, {"member": "Al0.67Sc0.33N", "r²SCAN+rVV10": 1.64, "r²SCAN": 1.83, "PBEsol": 1.76, "LDA": 1.74}], "agreement": {"margin": 0.015, "all methods": {"on_each_member's_sign": {"agree": 4, "disagree": 0}, "on_each_pair's_order": {"agree": 6, "disagree": 0}}, "r²SCAN against r²SCAN+rVV10": {"on_each_member's_sign": {"agree": 4, "disagree": 0}, "on_each_pair's_order": {"agree": 6, "disagree": 0}, "mean_difference": 0.005, "mean_absolute_difference_as_percent_of_the_mean_size": 8.9, "mean_absolute_difference_in_changes_between_members_as_percent_of_their_mean_size": 22.3}, "PBEsol against r²SCAN+rVV10": {"on_each_member's_sign": {"agree": 4, "disagree": 0}, "on_each_pair's_order": {"agree": 6, "disagree": 0}, "mean_difference": 0.09, "mean_absolute_difference_as_percent_of_the_mean_size": 8.9, "mean_absolute_difference_in_changes_between_members_as_percent_of_their_mean_size": 10.9}, "LDA against r²SCAN+rVV10": {"on_each_member's_sign": {"agree": 4, "disagree": 0}, "on_each_pair's_order": {"agree": 6, "disagree": 0}, "mean_difference": 0.135, "mean_absolute_difference_as_percent_of_the_mean_size": 13.3, "mean_absolute_difference_in_changes_between_members_as_percent_of_their_mean_size": 9.4}}}, {"quantity": "the wurtzite phase's d33 with its plane clamped, in pm/V", "methods_and_checks": [{"for": ["AlN", "Al0.75Sc0.25N", "Al0.67Sc0.33N"], "about": "DFT, for one domain at 0 K, from structures that the learned potential PET-MAD proposed. Each functional has its own relaxations. Against measurements, the constants d of stress-free cells in r²SCAN+rVV10 had errors of −22 to +28% (9 values) in AlN and its alloys."}, {"for": ["GaN"], "about": "DFT, for one domain at 0 K, from structures that the learned potential PET-MAD proposed. Each functional has its own relaxations. This quantity wasn't checked against measurements in GaN."}], "members": [{"member": "AlN", "r²SCAN+rVV10": 2.15, "r²SCAN": 1.98, "PBEsol": 2.74, "LDA": 2.8}, {"member": "GaN", "r²SCAN+rVV10": 1.51, "r²SCAN": 1.29, "PBEsol": 1.64, "LDA": 1.82}, {"member": "Al0.75Sc0.25N", "r²SCAN+rVV10": 4.39, "r²SCAN": 4.37, "PBEsol": 5.04, "LDA": 4.95}, {"member": "Al0.67Sc0.33N", "note": "Its own record lists a doubt. The wurtzite phase's softest strain has a modulus of 42 GPa in r²SCAN+rVV10, 26 GPa in r²SCAN, 37 GPa in PBEsol and 41 GPa in LDA, so the constants d that involve it are uncertain.", "r²SCAN+rVV10": 7.12, "r²SCAN": 8.44, "PBEsol": 8.2, "LDA": 7.52}], "agreement": {"margin": 0.05, "all methods": {"on_each_member's_sign": {"agree": 4, "disagree": 0}, "on_each_pair's_order": {"agree": 6, "disagree": 0}}, "r²SCAN against r²SCAN+rVV10": {"on_each_member's_sign": {"agree": 4, "disagree": 0}, "on_each_pair's_order": {"agree": 6, "disagree": 0}, "mean_difference": 0.227, "mean_absolute_difference_as_percent_of_the_mean_size": 11.4, "mean_absolute_difference_in_changes_between_members_as_percent_of_their_mean_size": 25.0}, "PBEsol against r²SCAN+rVV10": {"on_each_member's_sign": {"agree": 4, "disagree": 0}, "on_each_pair's_order": {"agree": 6, "disagree": 0}, "mean_difference": 0.612, "mean_absolute_difference_as_percent_of_the_mean_size": 16.2, "mean_absolute_difference_in_changes_between_members_as_percent_of_their_mean_size": 15.3}, "LDA against r²SCAN+rVV10": {"on_each_member's_sign": {"agree": 4, "disagree": 0}, "on_each_pair's_order": {"agree": 6, "disagree": 0}, "mean_difference": 0.48, "mean_absolute_difference_as_percent_of_the_mean_size": 12.7, "mean_absolute_difference_in_changes_between_members_as_percent_of_their_mean_size": 6.2}}}, {"quantity": "the wurtzite phase's thickness coupling kt², in %", "methods_and_checks": [{"for": ["AlN", "Al0.75Sc0.25N", "Al0.67Sc0.33N"], "about": "DFT, for one domain at 0 K, from structures that the learned potential PET-MAD proposed. Each functional has its own relaxations. Against measurements, the coupling of stress-free cells in r²SCAN+rVV10 had errors of −4 to +94% (7 values) in AlN and its alloys."}, {"for": ["GaN"], "about": "DFT, for one domain at 0 K, from structures that the learned potential PET-MAD proposed. Each functional has its own relaxations. This quantity wasn't checked against measurements in GaN."}], "members": [{"member": "AlN", "r²SCAN+rVV10": 1.4, "r²SCAN": 1.2, "PBEsol": 2.0, "LDA": 2.2}, {"member": "GaN", "r²SCAN+rVV10": 0.6, "r²SCAN": 0.4, "PBEsol": 0.6, "LDA": 0.8}, {"member": "Al0.75Sc0.25N", "r²SCAN+rVV10": 3.7, "r²SCAN": 3.5, "PBEsol": 4.2, "LDA": 4.4}, {"member": "Al0.67Sc0.33N", "r²SCAN+rVV10": 7.6, "r²SCAN": 9.4, "PBEsol": 8.7, "LDA": 8.2}], "agreement": {"margin": 0.15, "all methods": {"on_each_member's_sign": {"agree": 4, "disagree": 0}, "on_each_pair's_order": {"agree": 6, "disagree": 0}}, "r²SCAN against r²SCAN+rVV10": {"on_each_member's_sign": {"agree": 4, "disagree": 0}, "on_each_pair's_order": {"agree": 6, "disagree": 0}, "mean_difference": 0.3, "mean_absolute_difference_as_percent_of_the_mean_size": 18.0, "mean_absolute_difference_in_changes_between_members_as_percent_of_their_mean_size": 25.8}, "PBEsol against r²SCAN+rVV10": {"on_each_member's_sign": {"agree": 4, "disagree": 0}, "on_each_pair's_order": {"agree": 6, "disagree": 0}, "mean_difference": 0.55, "mean_absolute_difference_as_percent_of_the_mean_size": 16.5, "mean_absolute_difference_in_changes_between_members_as_percent_of_their_mean_size": 14.6}, "LDA against r²SCAN+rVV10": {"on_each_member's_sign": {"agree": 4, "disagree": 0}, "on_each_pair's_order": {"agree": 6, "disagree": 0}, "mean_difference": 0.575, "mean_absolute_difference_as_percent_of_the_mean_size": 17.3, "mean_absolute_difference_in_changes_between_members_as_percent_of_their_mean_size": 8.2}}}, {"quantity": "the wurtzite phase's C33, in GPa", "methods_and_checks": [{"for": ["AlN", "Al0.75Sc0.25N", "Al0.67Sc0.33N"], "about": "DFT, for one domain at 0 K, from structures that the learned potential PET-MAD proposed. Each functional has its own relaxations. Against measurements, the stiffness of stress-free cells in r²SCAN+rVV10 had errors of −16 to +14% (19 values) in AlN and its alloys."}, {"for": ["GaN"], "about": "DFT, for one domain at 0 K, from structures that the learned potential PET-MAD proposed. Each functional has its own relaxations. Against measurements, the stiffness of stress-free cells in r²SCAN+rVV10 had errors of −2 to +5% (5 values) in GaN."}], "members": [{"member": "AlN", "r²SCAN+rVV10": 354.0, "r²SCAN": 350.0, "PBEsol": 330.0, "LDA": 347.0}, {"member": "GaN", "r²SCAN+rVV10": 324.0, "r²SCAN": 319.0, "PBEsol": 304.0, "LDA": 325.0}, {"member": "Al0.75Sc0.25N", "r²SCAN+rVV10": 265.0, "r²SCAN": 261.0, "PBEsol": 249.0, "LDA": 261.0}, {"member": "Al0.67Sc0.33N", "r²SCAN+rVV10": 230.0, "r²SCAN": 217.0, "PBEsol": 215.0, "LDA": 231.0}], "agreement": {"margin": 1.5, "all methods": {"on_each_member's_sign": {"agree": 4, "disagree": 0}, "on_each_pair's_order": {"agree": 6, "disagree": 0}}, "r²SCAN against r²SCAN+rVV10": {"on_each_member's_sign": {"agree": 4, "disagree": 0}, "on_each_pair's_order": {"agree": 6, "disagree": 0}, "mean_difference": -6.5, "mean_absolute_difference_as_percent_of_the_mean_size": 2.2, "mean_absolute_difference_in_changes_between_members_as_percent_of_their_mean_size": 6.5}, "PBEsol against r²SCAN+rVV10": {"on_each_member's_sign": {"agree": 4, "disagree": 0}, "on_each_pair's_order": {"agree": 6, "disagree": 0}, "mean_difference": -18.8, "mean_absolute_difference_as_percent_of_the_mean_size": 6.4, "mean_absolute_difference_in_changes_between_members_as_percent_of_their_mean_size": 7.2}, "LDA against r²SCAN+rVV10": {"on_each_member's_sign": {"agree": 4, "disagree": 0}, "on_each_pair's_order": {"agree": 6, "disagree": 0}, "mean_difference": -2.25, "mean_absolute_difference_as_percent_of_the_mean_size": 1.1, "mean_absolute_difference_in_changes_between_members_as_percent_of_their_mean_size": 6.7}}}]}